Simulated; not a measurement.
{"formula": "Ca2LaSnO", "space_group": "P4/mmm", "property": "Mössbauer parameters", "of": {"nucleus": "119Sn"}, "method": {"name": "r²SCAN", "program": "dft", "known_error": "In our tests its isomer shifts missed 27 measured ones by 0.12 mm/s on average, and its splittings were typically a quarter off, and too large for tin(II)."}, "notes": ["The parameters are for atoms at rest. Velocities are for the γ ray of 23.87 keV. The splitting has the sign of eQVzz, for the excited level's tabulated quadrupole moment Q of −132 mb (Stone, IAEA, INDC(NDS)-0833, 2021).", "The isomer shift is against CaSnO₃ or SnO₂, from the density at the nucleus by a straight line that is fitted to the measured shifts of 27 sites. How well it ranks similar crystals hasn't been tested.", "Spin–orbit coupling is left out, which can move the gradients at and beside Sn. In our tests it moved some heavy elements' by next to nothing, and Bi's in Bi₂Se₃ by over half."], "structure": {"cell": {"a": 4.868, "c": 5.016}, "sites": [["Ca", "2e", 0, 0.5, 0.5], ["La", "1a", 0, 0, 0], ["Sn", "1c", 0.5, 0.5, 0], ["O", "1b", 0, 0, 0.5]], "relaxed_in": "r²SCAN", "starting_structure": "a calculated one from the Alexandria database"}, "values": {"sites": {"Sn": {"isomer_shift_mm_per_s": 1.7, "quadrupole_splitting_mm_per_s": -0.55, "Vzz_1e21_V_per_m2": 6.68, "asymmetry": 0, "Vzz_axis": "along c"}}}, "ground_state": {"method": "r²SCAN", "program": "dft", "energy_above_hull_meV_per_atom": 82, "magnetic_order": "none"}, "notes_on_the_results": {"notes": ["By Löwdin's projections, Sn's valence shell holds 1.37 s and 3.39 p electrons, of which the p orbital along the axis of Vzz holds 1.15 electrons, and the two across it 1.12 each on average. These counts move charge from anions to cations, so they compare only between sites with like neighbours, and to about 0.03 electron. In our tests an imbalance of under 0.2 electron followed the gradient poorly. In a few test crystals an s electron was worth about +3.6 mm/s of shift, and a p electron −0.4."]}, "run_times": {"this_property": ["r²SCAN single point with electric field gradients, 2 runs (5 atoms): 10 s (1,568 k-points) and 19 s (3,168 k-points) on 4 vCPUs (AMD EPYC).", "r²SCAN single point (5 atoms, 686 k-points): 11 s on 4 vCPUs (Intel Xeon).", "Together these used 2.7 vCPU-minutes."]}}